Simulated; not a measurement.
{"formula": "C4H14CdCl4N2", "space_group": "P2_1/c", "property": "surface energy and band edges", "of": {"face": "(0 1 0)", "termination": "Cl, with H at 0.25 Å beneath it as cut"}, "method": {"name": "r²SCAN+rVV10 on a slab, with HSE06 for the band edges that are marked so", "program": "dft", "known_error": "In our tests on ten faces, ionisation energies were on average 0.4 eV off in HSE06 and 0.8 in r²SCAN, and up to 1.1 and 1.7 too low (MgO), and seven faces' affinities 0.3 and 0.4 eV off on average, and up to 0.9 and 1.2; the surface energy is untested."}, "notes": ["Layers, chains or molecules can stay where the learned potential left them, with forces under the limit, so the outer atoms' moves are unsure.", "The cut parts a slightly buckled plane of atoms, and a face that ends in the whole plane can have very different values.", "The cut breaks 2.9 Cd–Cl (2.72 Å) bonds per nm², besides 2.9 H–Cl (2.15 Å) contacts, for the two new faces together.", "The slab is bare and stoichiometric. A learned potential (PET-OMat) chose its cut and starting positions, from which r²SCAN+rVV10 relaxed it, with its middle held. A reconstruction may have been missed.", "The remaining notes are on the crystal's structure and ground state.", "The gap in r²SCAN+rVV10 is typically 20 to 30% too narrow, by our tests."], "caution": "Some of these results are doubtful; see the notes after them.", "values": {"surface_energy_J_per_m2": 0.23, "ionisation_energy_eV": 7.17, "electron_affinity_eV": 3.05, "ionisation_energy_hse06_eV": 7.67, "electron_affinity_hse06_eV": 2.78, "gap_at_face_eV": 4.12, "tensile_surface_stress_averaged_over_directions_N_per_m": 0.0, "outer_atoms_move_out_from_slab_middle_A": {"Cl": -0.25}}, "structure": {"cell": {"a": 9.315, "b": 7.538, "c": 7.639, "beta": 102.44}, "sites": [["N", "4e", 0.2275, 0.0337, 0.567], ["H", "4e", 0.1587, 0.4626, 0.1552], ["H", "4e", 0.1696, -0.0228, 0.4502], ["H", "4e", 0.2512, 0.165, 0.5439], ["H", "4e", 0.3197, 0.7051, 0.168], ["H", "4e", 0.4135, 0.5145, 0.2701], ["H", "4e", 0.4041, 0.6405, 0.8864], ["H", "4e", 0.4532, 0.1864, 0.4281], ["Cd", "2a", 0, 0, 0], ["C", "4e", 0.3608, 0.5746, 0.1426], ["C", "4e", 0.4637, 0.5877, 0.0149], ["Cl", "4e", 0.0361, 0.7384, 0.7678], ["Cl", "4e", 0.2735, 0.0519, 0.0604]], "relaxed_in": "r²SCAN+rVV10", "starting_structure": "a measured one from the Crystallography Open Database", "slab": {"atoms": 150, "thickness_A": 22.6, "surface_cell": {"a": 7.64, "b": 9.32, "gamma": 102.4}}}, "ground_state": {"method": "r²SCAN+rVV10", "program": "dft", "energy_above_hull_meV_per_atom": 48, "magnetic_order": "none"}, "notes_on_the_results": {"notes": ["Relaxing moves H atoms by up to 1.1 Å, so the values are of a face that has rearranged, and may no longer end as it was cut."]}, "run_times": {"this_property": ["The learned potential PET-OMat, first guess at the structure, which DFT may not use (50 atoms): 22 s on 4 vCPUs (AMD EPYC).", "The learned potential PET-OMat, screening and relaxations of candidate slabs, 4 runs: from 6.2 min (at most 128 atoms, 1 face) to 30 min (at most 200 atoms, 5 faces) on 16 vCPUs (AMD EPYC), summing to 58 min.", "r²SCAN+rVV10 relaxation in a fixed cell, 8 runs (cell with vacuum): from 38 s (100 atoms, 4 k-points, 6 steps) to 70 s (150 atoms, 6 k-points, 8 steps) on 16 vCPUs (AMD EPYC), summing to 7.2 min.", "r²SCAN+rVV10 single point, 19 runs: from 10 s (50 atoms, 36 k-points) to 4.5 min (150 atoms, 36 k-points, cell with vacuum) on 16 vCPUs (AMD EPYC), summing to 14 min.", "r²SCAN+rVV10 single point with band energies, 6 runs: from 7 s (50 atoms, 12 k-points, bands at 1 k-point) to 93 s (150 atoms, 9 k-points, bands at 17 k-points, cell with vacuum) on 16 vCPUs (AMD EPYC), summing to 6.2 min.", "HSE06 single point with band energies (50 atoms, 12 k-points, bands at 3 k-points): 25 s on 16 vCPUs (AMD EPYC).", "HSE06 single point, 4 runs (100 atoms, 4 k-points, cell with vacuum): 65 to 90 s each on 16 vCPUs (AMD EPYC), summing to 5.0 min.", "Together these used 24 vCPU-hours.", "These runs were for 5 cuts of its faces together."]}}